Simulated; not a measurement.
{"formula": "Rb2Sc2Bi2S", "space_group": "I4/mmm", "property": "band gap", "method": {"name": "HSE06, without phonons or spin–orbit coupling, but for the values that name the coupling", "program": "dft", "known_error": "In our tests HSE06 closed several narrow gaps, of up to 0.3 eV, and an optical one of 0.75 eV. A zero can also be false where the real crystal has a lower symmetry."}, "notes": ["The calculation keeps the crystal's symmetry, so it could miss a gap that needs orbitals or charges to order, or atoms to pair."], "values": {"band_gap_eV": 0.0, "band_gap_with_spin_orbit_eV": 0.0}, "structure": {"cell": {"a": 4.96, "c": 18.55}, "sites": [["Rb", "4e", 0, 0, 0.1802], ["Sc", "4c", 0, 0.5, 0], ["Bi", "4e", 0, 0, 0.3935], ["S", "2a", 0, 0, 0]], "relaxed_in": "r²SCAN+rVV10", "starting_structure": "a calculated one from the Alexandria database"}, "ground_state": {"method": "r²SCAN+rVV10", "program": "dft", "energy_above_hull_meV_per_atom": 0, "band_gap_eV": 0.0, "band_gap_with_spin_orbit_eV": 0.0, "magnetic_order": "none"}, "notes_on_the_results": {"notes": ["The valence and conduction bands overlap, by at least 0.32 eV.", "When HSE06 is made self-consistent with spin–orbit coupling, any gap is still under 0.05 eV.", "The remaining notes are on the crystal's structure and ground state.", "Spin–orbit coupling takes the ground state's density of states at the Fermi level from 0.19 to 0.06 per eV per atom."]}, "run_times": {"this_property": ["HSE06 single point with band energies (7 atoms, 64 k-points, bands at 4 k-points): 15 s on 16 vCPUs (Intel Xeon).", "HSE06+SOC single point with band energies (7 atoms, 64 k-points, bands at 3 k-points): 2.4 min on 16 vCPUs (Intel Xeon).", "Together these used 42 vCPU-minutes."]}}